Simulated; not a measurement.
{"formula": "Sr2PdPt3Si4", "space_group": "P-4m2", "property": "electric field gradients and quadrupole couplings", "method": {"name": "r²SCAN", "program": "our DFT code", "known_error": "These runs use's own PAW data, which differ from the ground state's."}, "notes": ["The gradients are for atoms at rest. Vzz is the tensor's principal value of largest size. A coupling is the size of eQVzz/h, for the isotope's tabulated quadrupole moment Q (Stone, IAEA, INDC(NDS)-0833, 2021). A site's number counts its element's sites in the structure's order.", "Spin–orbit coupling is left out, which can move the gradients at and beside Pt. In our tests it moved some heavy elements' by next to nothing, and Bi's in Bi₂Se₃ by over half."], "caution": "Some of these results are doubtful; see the notes after them.", "values": {"sites": {"Sr": {"Vzz_1e21_V_per_m2": 2.09, "asymmetry": 0.4, "isotope": "87Sr", "quadrupole_coupling_size_MHz": 15.4, "highest_NQR_line_MHz": 2.54}, "Pd": {"Vzz_1e21_V_per_m2": 6.19, "asymmetry": 0.0, "isotope": "105Pd", "quadrupole_coupling_size_MHz": 98.8, "highest_NQR_line_MHz": 29.7}, "Pt1": {"Vzz_1e21_V_per_m2": 6.49, "asymmetry": 0.0, "Vzz_axis": "along c"}, "Pt2": {"Vzz_1e21_V_per_m2": 0.84, "asymmetry": 0.34, "Vzz_axis": "at right angles to c"}, "Si1": {"Vzz_1e21_V_per_m2": -3.13, "asymmetry": 0.0}, "Si2": {"Vzz_1e21_V_per_m2": -3.16, "asymmetry": 0.0}, "Si3": {"Vzz_1e21_V_per_m2": 0.72, "asymmetry": 0.47}}}, "structure": {"cell": {"a": 4.304, "c": 9.901}, "sites": [["Sr", "2g", 0, 0.5, 0.2542], ["Pd", "1a", 0, 0, 0], ["Pt", "1b", 0.5, 0.5, 0], ["Pt", "2g", 0, 0.5, 0.6219], ["Si", "1c", 0.5, 0.5, 0.5], ["Si", "1d", 0, 0, 0.5], ["Si", "2g", 0, 0.5, 0.8742]], "relaxed_in": "r²SCAN", "starting_structure": "a calculated one from the Alexandria database"}, "ground_state": {"method": "r²SCAN", "program": "our DFT code", "energy_above_hull_meV_per_atom": 1, "magnetic_order": "none"}, "notes_on_the_results": {"notes": ["At Pt2, a coarser mesh of k-points changes the gradient by 11%.", "By Löwdin's projections in our DFT code, Pt1's d orbitals hold 8.98 electrons, and dxy + dx²−y² − (dxz + dyz)/2 − dz² is −0.09, with z along the axis of Vzz; Pt2's d orbitals hold 8.94 electrons, and dxy + dx²−y² − (dxz + dyz)/2 − dz² is +0.03, with z along the axis of Vzz. These counts move charge from anions to cations, so they compare only between sites with like neighbours, and to about 0.03 electron. A positive imbalance makes Vzz more positive, but uneven p orbitals, which aren't counted, often outweigh it.", "The gradient at Pd, Pt1 and Pt2 is what is left of large parts that cancel. In our repeats of gradients over 0.3 × 10²¹ V/m² that passed our other checks, our DFT code's and VASP's sizes differed by over a quarter at 3 of 36 sites of Pd.", "At Sr, Pd, Si1, Si2 and Si3, a coarser mesh of k-points may change the gradient by up to a quarter, or by 0.04 × 10²¹ V/m² where it is small.", "We haven't compared a gradient at Pt1 and Pt2 with measurement, so the known error doesn't cover it."]}, "run_times": {"this_property": ["Our DFT code, r²SCAN single point with electric field gradients (10 atoms, 2,250 k-points): 2.1 min on 4 vCPUs (Intel Xeon).", "Our DFT code, r²SCAN single point with electric field gradients on a coarser k-mesh as a check (10 atoms, 1,024 k-points): 2.0 min on 4 vCPUs (Intel Xeon).", "Our DFT code, r²SCAN single point (10 atoms, 486 k-points): 30 s on 4 vCPUs (AMD EPYC).", "Together these used 19 vCPU-minutes."]}}